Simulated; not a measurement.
{"title": "A matched pair for the selective deposition of Mo: MoCl₅, with no inhibitor, on Mo(110) and on hydroxylated Si₃N₄", "precursor": "MoCl₅ [molybdenum pentachloride]", "co-reactant": "H₂ [hydrogen]", "series": ["Selective deposition: each precursor, with no inhibitor, on two surfaces. The first is bare Mo(110), and the second is β-Si₃N₄(0001) with 6.0 OH and 6.0 NH per nm²", "Selective deposition: MoCl₅ [molybdenum pentachloride], with no inhibitor, on two surfaces. The first is bare Mo(110), and the second is each member in turn"], "method": "Plane-wave PAW DFT, on periodic slabs. Learned potentials quenched any glass and proposed the poses and paths, and r²SCAN+rVV10 refined the lowest, so it gives the structures, bond lengths and charges. The other functionals' energies are single points on those structures, with hybrids only where the slab has a gap. A lower pose or path may exist, and only a few sorts of first reaction were searched.", "known_errors": "Such calculations failed our test of whether they predict a measured selectivity. A kinetic rule, which we fixed beforehand, turned their energies into a call of growth on one surface, on the other, or with no selectivity. It was right for 22 of 50 published cases (44%), where always saying “no selectivity” is right for 25. Of the 25 selective cases it got 6 and had 3 backwards, and it called 9 of the other 25 selective. Where all the functionals agreed it was right for 19 of 38. On 24 further cases it got 11, as does that same guess. This tests the slabs, the energies and that rule together, and says nothing of any one energy's accuracy. The simpler comparisons of rates that are given here weren't tested themselves, and neither they nor the methods' agreement should be read as a forecast of whether or where a film grows. Each surface is one small, ideal patch, which is taken to stay as it is. A rate is that of the most reactive site that was found, however scarce, so a face with few such sites can seem as reactive as one with many. Steps, grain boundaries, dirt, later reactions, the precursor's decomposition in the gas and the growth of nuclei are left out, so a ratio of first steps' rates isn't a film's selectivity. This method's transition states missed our check against measurements: r²SCAN+rVV10 put 18 of 19, mostly of small molecules on silicon and metals, lower against the gas than experiments do, and was off by 0.38 eV on average (76% of their mean size, or 3.7 decades in a rate at 250 °C), and rev-vdW-DF2 by 0.30 eV (59%). A second check judged r²SCAN+rVV10's mean errors by pass marks that we fixed beforehand. Its measurements are mostly of small molecules, and its desorptions mostly of weakly bound ones, near 200 K. The 55 free-energy barriers to desorption from metals were 22% off, mostly too high, which passes, but is no better than guessing one value for all (rev-vdW-DF2 was 30% off, mostly too low, and misses). Without Au and Ag r²SCAN+rVV10's error is 32%, which would miss. The 31 on bare oxides and graphite were 18% off, which passes (rev-vdW-DF2 was 29% off, and misses). The 20 prefactors of desorption were 1.5 decades off, mostly too high, which only just passes, but is no better than guessing one value for all. The 16 free-energy barriers to a first reaction on metals were 26% off, mostly too low, which misses (rev-vdW-DF2 was 26% off, mostly too low, and misses). The 14 free-energy barriers to a layer's decomposition on metals were 51% off, mostly too high, which misses, and is no better than guessing one value for all (rev-vdW-DF2 was 50% off, and misses). The worst was four times too high, in a perfect layer that left its fragments no free site, and 3 more layers gave no value. The 10 chances that a precursor reacts at a collision were 4.2 decades off, too high in 8, which misses, and is no better than guessing one value for all (rev-vdW-DF2 was 4.0 decades off, too high in 8, and misses). About half of those references are our estimates from the dose that saturates a face, whereas the calculation is for its best site. The 12 chances that H₂ or CH₄ reacts at a collision with a metal were 1.6 decades off, too high in 12, which passes (rev-vdW-DF2 was 1.0 decades off, too high in 10, and passes). The 43 full layers' densities were 27% off, which misses. On metals the outcome was right for 42 of 43 molecules that react on heating, and 18 of 27 that leave whole, which misses. Another 5 of its slowest cases hadn't ended. No rate was checked for a precursor of Mo, Ru or Hf, on a native oxide, or for any precursor on a layer. The hydroxylated Si₃N₄ slab isn't in its lowest form. The values here count from the slab as it was prepared, unless they say otherwise.", "definitions": "Energies are electronic ones, in eV, with no zero-point term. A binding energy, a top and a reaction energy count from the surface and the molecule apart, and are negative where they lie lower. A reaction's top is its highest saddle, or what stands in for one, and its products may lie higher still. Its barrier is that top above the whole molecule's bound state, as it's given. No barrier was searched between that state and the gas or a path's start, so the desorption barrier is taken as the binding's size. A reaction's values are those of the site where its path was followed, and its product may lie lower at another. A table of the fastest reaction's rates takes each method's own fastest at each temperature. A star marks what is bound to the surface, and ·H a molecule or ligand that has taken up a hydrogen.", "rates": {"about": "Rates are by transition-state theory, from each named method's energies on r²SCAN+rVV10's structures, with a value for each temperature. The spread is the range of the methods' logarithms. rev-vdW-DF2 and optB88-vdW are close kin, so their agreement shows little. Gases are ideal, with their translation, rigid rotation, symmetry number and spin. Calculated vibrations are r²SCAN+rVV10's harmonic ones, of the whole molecule and of the surface's light atoms that it engages. A small imaginary one counts as real, and any under 50 cm⁻¹ is raised to that. Every site is taken to cover 0.2 nm², to match the calculated one, to ignore its neighbours and to trap each molecule that strikes it while it's empty. Desorption follows from that by detailed balance. “At once” marks a constant over kT/h, about 10¹³ s⁻¹, where this theory fails and no spread is given. A reaction's rate is how fast an unreacted site is converted for good, if that were its only reaction. A product can fall back until its by-product leaves, or until a further step uses it up, which is assumed to take a second. Only the time that a site spends unreacted is counted, so a rate can exceed that step's. A reaction with no barrier, whose product lies below the bound molecule, is taken straight from the gas, with no wait as that molecule, so its rate is an upper limit. An H atom that splits off an arriving molecule on a metal is assumed not to return. The rate includes the wait for a molecule, so it can't exceed the collisions, and methods that all reach that limit may still differ on the barrier. Tunnelling, other conformers and a weakly bound molecule's free gliding are left out, so the spread isn't the whole error. These are single steps on an ideal face, and not rates of growth.", "celsius": [250, 400, 550], "pressures_Pa": {"precursor": 10, "co-reactant": 100}}, "surfaces": {"Mo(110)": {"is": "bare Mo(110)", "work_function_eV": {"r²SCAN+rVV10": 4.74}}, "hydroxylated Si₃N₄": {"is": "β-Si₃N₄(0001) with 6.0 OH and 6.0 NH per nm²", "note": "The crystal's own narrow channels run straight through the slab, to its held back. Its lowest empty level lies at its back.", "slab's_band_edges_from_the_vacuum_eV": {"r²SCAN+rVV10": {"highest_filled": -6.61, "lowest_empty": -1.92}, "HSE06-D3(BJ)": {"highest_filled": -7.25, "lowest_empty": -2.17}}}}, "precursor_on_the_clean_surfaces": {"Mo(110)": {"cell": "1.12 nm², 64 atoms before the gas, 3×3 k-points and 510 eV", "doubts": ["Some of these results are doubtful; see the notes after them."], "whole_molecule": {"held_by": "4 bonds between its Mo and the face's Mo and 8 bonds between its Cl and the face's Mo", "shortest_distances_Å": {"its Mo to the face's Mo": 2.58, "its Cl to the face's Mo": 2.41}, "its_most_stretched_bond": "Mo–Cl, by 16%", "bader_charge_of_the_bound_molecule_e": -1.8, "binding_energy_eV": {"r²SCAN+rVV10": -6.78, "rev-vdW-DF2": -6.31, "optB88-vdW": -6.23, "spread": "0.55 eV (8%)"}, "vibrations": "calculated", "desorption": {"log10_prefactor_per_second_at_400_C": 17.4, "log10_rate_constant_per_second": {"r²SCAN+rVV10": [-46.6, -32.3, -23.3], "rev-vdW-DF2": [-42.0, -28.8, -20.4], "optB88-vdW": [-41.3, -28.2, -19.9], "spread": [5.3, 4.1, 3.4]}}}, "fastest_reaction_by_r²SCAN+rVV10_at_400_C": {"equation": "MoCl₅ → MoCl₄* + Cl*", "doubts": ["Some of these results are doubtful; see the notes after them."], "sort": "scission of its Mo–Cl bond", "bader_charge_of_the_gas's_atoms_at_its_end_e": -2.19, "reaction_energy_eV": {"r²SCAN+rVV10": -7.56, "rev-vdW-DF2": -6.98, "optB88-vdW": -6.85, "spread": "0.71 eV (9%)"}, "vibrations": "calculated", "notes_on_the_results": {"doubts": ["No barrier was found on the path to its product, so its rate is an upper limit."]}}, "log10_rate_of_the_fastest_reaction_per_site_per_second": {"r²SCAN+rVV10": [4.1, 4.1, 4.0], "rev-vdW-DF2": [4.1, 4.1, 4.0], "optB88-vdW": [4.1, 4.1, 4.0], "spread": [0.0, 0.0, 0.0]}, "notes_on_the_results": {"doubts": ["The search for poses also met a reacted state (MoCl₅ → MoCl₃* + Cl* + Cl*) at about -7.7 eV in r²SCAN+rVV10, below the bound molecule and every product on the surface that is given. No path to it is given, so the molecule may be held more firmly than these values and rates suggest."]}}, "hydroxylated Si₃N₄": {"cell": "1.50 nm², 150 atoms before the gas, 1×1 k-points and 540 eV", "doubts": ["Some of these results are doubtful; see the notes after them."], "whole_molecule": {"held_by": "1 bond between its Mo and the face's O and 5 hydrogen bonds between its Cl and the face's H", "shortest_distances_Å": {"its Mo to the face's O": 1.87, "its Cl to the face's H": 2.06}, "its_most_stretched_bond": "Mo–Cl, by 9%", "bader_charge_of_the_bound_molecule_e": -0.36, "binding_energy_eV": {"r²SCAN+rVV10": -1.74, "rev-vdW-DF2": -1.49, "optB88-vdW": -1.75, "HSE06-D3(BJ)": -1.89, "spread": "0.40 eV (23%)"}, "vibrations": "calculated", "desorption": {"log10_prefactor_per_second_at_400_C": 18.0, "log10_rate_constant_per_second": {"r²SCAN+rVV10": [2.3, 5.9, 8.1], "rev-vdW-DF2": [4.8, 7.8, 9.6], "optB88-vdW": [2.3, 5.8, 8.0], "HSE06-D3(BJ)": [1.0, 4.8, 7.2], "spread": [3.8, 3.0, 2.4]}}}, "fastest_reaction_by_r²SCAN+rVV10_at_400_C": {"equation": "O–H* + MoCl₅ → O–MoCl₄* + HCl", "doubts": ["Its top is the highest structure on the lowest way through all that DFT's search calculated, and may be no true saddle.", "Some of these results are doubtful; see the notes after them."], "sort": "exchange of its Cl with the face's O–H", "lengths_at_its_top_Å": {"O–H, parting": 3.96, "H–Cl, forming": 1.48, "Mo–O, forming": 1.82}, "barrier_eV": {"r²SCAN+rVV10": 1.44, "rev-vdW-DF2": 1.31, "optB88-vdW": 1.37, "HSE06-D3(BJ)": 1.41, "spread": "0.13 eV (9%)"}, "top_eV": {"r²SCAN+rVV10": -0.3, "rev-vdW-DF2": -0.18, "optB88-vdW": -0.38, "HSE06-D3(BJ)": -0.48, "spread": "0.30 eV (100%)"}, "reaction_energy_with_the_by_product_in_the_gas_eV": {"r²SCAN+rVV10": -0.41, "rev-vdW-DF2": -0.28, "optB88-vdW": -0.49, "HSE06-D3(BJ)": -0.63, "spread": "0.35 eV (85%)"}, "desorption_barrier_of_the_by_product_eV": {"r²SCAN+rVV10": 0.38, "rev-vdW-DF2": 0.35, "optB88-vdW": 0.4, "HSE06-D3(BJ)": 0.4, "spread": "0.05 eV (13%)"}, "vibrations": "calculated", "log10_prefactor_per_second_at_400_C": 13.7, "notes_on_the_results": {"doubts": ["An approximate top stands in for its transition state, so its rate is rough."]}}, "log10_rate_of_the_fastest_reaction_per_site_per_second": {"r²SCAN+rVV10": [1.8, 2.7, 2.1], "rev-vdW-DF2": [2.3, 1.8, 1.4], "optB88-vdW": [2.5, 3.2, 2.6], "HSE06-D3(BJ)": [2.1, 3.7, 3.1], "spread": [0.7, 1.9, 1.7]}, "notes_on_the_results": {"doubts": ["2 of the face's protons moved to, or well towards, another atom under the bound molecule. The binding includes that, and no barrier to it was searched for."]}}}, "co_reactant_on_the_clean_surface": {"Mo(110)": {"cell": "1.12 nm², 64 atoms before the gas, 3×3 k-points and 510 eV", "whole_molecule": {"held_by": "2 bonds between its H and the face's Mo", "shortest_distances_Å": {"its H to the face's Mo": 1.88}, "its_most_stretched_bond": "H–H, by 17%", "bader_charge_of_the_bound_molecule_e": -0.17, "binding_energy_eV": {"r²SCAN+rVV10": -0.5, "rev-vdW-DF2": -0.4, "optB88-vdW": -0.35, "spread": "0.15 eV (30%)"}, "vibrations": "calculated", "desorption": {"log10_prefactor_per_second_at_400_C": 14.4, "log10_rate_constant_per_second": {"r²SCAN+rVV10": [10.2, 11.2, 11.7], "rev-vdW-DF2": [11.1, 11.9, 12.3], "optB88-vdW": [11.6, 12.3, 12.6], "spread": [1.4, 1.1, 0.9]}}}, "fastest_reaction_by_r²SCAN+rVV10_at_400_C": {"equation": "H₂ → H* + H*", "doubts": ["Some of these results are doubtful; see the notes after them."], "sort": "scission of its H–H bond", "lengths_at_its_top_Å": {"H–H, parting": 1.06}, "bader_charge_of_the_gas's_atoms_at_its_end_e": -0.98, "barrier_eV": {"r²SCAN+rVV10": 0.05, "rev-vdW-DF2": 0.07, "optB88-vdW": 0.08, "spread": "0.03 eV"}, "top_eV": {"r²SCAN+rVV10": -0.45, "rev-vdW-DF2": -0.34, "optB88-vdW": -0.27, "spread": "0.18 eV (40%)"}, "reaction_energy_eV": {"r²SCAN+rVV10": -1.62, "rev-vdW-DF2": -1.41, "optB88-vdW": -1.33, "spread": "0.29 eV (18%)"}, "vibrations": "calculated", "log10_prefactor_per_second_at_400_C": 13.0, "notes_on_the_results": {"doubts": ["By r²SCAN+rVV10 at 400 °C its H could return within a second, so its rate holds only if that H is carried off."]}}, "log10_rate_of_the_fastest_reaction_per_site_per_second": {"r²SCAN+rVV10": [6.2, 6.2, 6.1], "rev-vdW-DF2": [6.2, 6.1, 6.0], "optB88-vdW": [6.2, 6.0, 5.9], "spread": [0.0, 0.2, 0.2]}}}, "co_reactant_on_what_the_precursor_leaves_at_250_C": {"hydroxylated Si₃N₄": {"the_fragment": "It's the product of O–H* + MoCl₅ → O–MoCl₄* + HCl. The fragment is taken as given. By r²SCAN+rVV10 at 250 °C and 10 Pa it forms at 10^1.8 s⁻¹ for each site. That first reaction has doubts of its own. An atom that is called the face's may be the fragment's.", "cell": "1.50 nm², 154 atoms before the gas, 1×1 k-points and 540 eV", "whole_molecule": {"held_by": "no bond or hydrogen bond, going by distances", "shortest_distances_Å": {"its H to the face's Cl": 3.34}, "bader_charge_of_the_bound_molecule_e": 0.0, "binding_energy_eV": {"r²SCAN+rVV10": -0.03, "rev-vdW-DF2": -0.03, "optB88-vdW": -0.04, "HSE06-D3(BJ)": -0.05, "spread": "0.02 eV"}, "vibrations": "calculated", "desorption": {"log10_prefactor_per_second_at_400_C": 11.3, "log10_rate_constant_per_second": {"r²SCAN+rVV10": [12.2, 12.0, 11.9], "rev-vdW-DF2": [12.2, 12.0, 11.9], "optB88-vdW": [12.1, 11.9, 11.8], "HSE06-D3(BJ)": [12.0, 11.8, 11.7], "spread": [0.2, 0.2, 0.2]}}}, "fastest_reaction_by_r²SCAN+rVV10_at_400_C": {"equation": "MoCl₄* + H₂ → MoHCl₃* + HCl", "sort": "transfer of its hydrogen to the fragment's Cl", "lengths_at_its_top_Å": {"H–H, parting": 1.08, "H–Cl, forming": 1.44, "Mo–H, forming": 1.78}, "barrier_eV": {"r²SCAN+rVV10": 0.97, "rev-vdW-DF2": 1.03, "optB88-vdW": 1.09, "HSE06-D3(BJ)": 0.96, "spread": "0.13 eV (13%)"}, "top_eV": {"r²SCAN+rVV10": 0.95, "rev-vdW-DF2": 1.0, "optB88-vdW": 1.05, "HSE06-D3(BJ)": 0.91, "spread": "0.14 eV (15%)"}, "reaction_energy_with_the_by_product_in_the_gas_eV": {"r²SCAN+rVV10": 0.99, "rev-vdW-DF2": 0.99, "optB88-vdW": 1.06, "HSE06-D3(BJ)": 0.79, "spread": "0.27 eV (27%)"}, "desorption_barrier_of_the_by_product_eV": {"r²SCAN+rVV10": 0.37, "rev-vdW-DF2": 0.32, "optB88-vdW": 0.39, "HSE06-D3(BJ)": 0.37, "spread": "0.07 eV (19%)"}, "vibrations": "calculated", "log10_prefactor_per_second_at_400_C": 8.4}, "log10_rate_of_the_fastest_reaction_per_site_per_second": {"r²SCAN+rVV10": [-6.4, -4.3, -2.9], "rev-vdW-DF2": [-6.9, -4.7, -3.3], "optB88-vdW": [-7.4, -5.1, -3.6], "HSE06-D3(BJ)": [-6.0, -4.0, -2.7], "spread": [1.4, 1.1, 0.9]}}}, "comparison": {"about": "These are calculated steps on ideal slabs, and no forecast of whether or where a film grows, even where the methods agree. A rule that we built on such steps called 22 of 50 published cases of selective deposition rightly (44%), where always saying “no selectivity” gets 25. What follows comes from the same states as the rates above. The precursor's uptake is how often an empty site gains it for at least a second. Where the bound molecule stays that long, every collision is assumed to count, less any that a calculated saddle before that state turns back. Otherwise it's the collisions times the chance of its likeliest reaction that leaves its central atom there. It has a range where a product can fall back or carry that atom off, or where the whole molecule, if it ignored its neighbours, would fill most sites but leaves within a second, as the further step that uses that state up takes a second or no time. Where r²SCAN+rVV10 has a by-product leave within that second, its calculated exit is the further step, and gives no range.", "log10_of_the_precursor's_uptake_on_Mo(110)_over_that_on_hydroxylated Si₃N₄": {"r²SCAN+rVV10": [0.6, 1.4, 1.9], "rev-vdW-DF2": [1.7, 2.3, 2.7], "optB88-vdW": [0.2, 0.9, 1.5], "spread": [1.5, 1.4, 1.2]}, "at_400_C": "By r²SCAN+rVV10, on Mo(110) the precursor binds by 6.8 eV and stays, and is assumed to be taken up at every collision, which is an upper limit, as any barrier on its way in is left out. On hydroxylated Si₃N₄ the precursor is taken up by reacting (O–H* + MoCl₅ → O–MoCl₄* + HCl), at very roughly 10^3 s⁻¹. On hydroxylated Si₃N₄ the top is approximate, so the rate is rough. Its calculated uptake is at least tenfold faster on Mo(110) by r²SCAN+rVV10 and rev-vdW-DF2, but within tenfold on the two by optB88-vdW. It's over 1 s⁻¹ on both by all 3 methods."}, "run_times": {"about": "Measured hours of all the calculations that this pair draws on, most of which other records share. A card is a GPU.", "programs": ["dft", "dft", "PET-MAD-S 1.6.0", "simple-dftd3 1.7"], "r²SCAN+rVV10": {"core_hours": 526.98}, "rev-vdW-DF2": {"core_hours": 19.3}, "optB88-vdW": {"core_hours": 16.46}, "HSE06-D3(BJ)": {"core_hours": 13.86, "card_hours": 0.03}, "searches, and other runs": {"core_hours": 113.88, "card_hours": 0.1}}}